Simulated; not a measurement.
{"formula": "WMo3Se4S4", "space_group": "P-6m2", "property": "spin–orbit splittings at the band edges", "method": {"name": "r²SCAN with spin–orbit coupling", "program": "dft", "known_error": "In our tests on 11 semiconductors with no atom heavier than tellurium, r²SCAN's split-off energies were typically 5% under the measured ones (in Carrier and Wei, arXiv:cond-mat/0403409), while its gaps are usually too narrow, and its spin splittings have had only one test against measurement (Sakano et al., arXiv:1205.3005)."}, "notes": ["The bands, and so the gap, were made self-consistent with spin–orbit coupling, with no atom moved.", "The remaining notes are on the crystal's structure and ground state.", "With spin–orbit coupling a gap in r²SCAN+rVV10 is usually too narrow, so it needn't be nearer the real one than the gap without."], "caution": "The crystal's structure or ground state is in some doubt; see the notes after the results.", "values": {"r²SCAN_gap_without_the_coupling_eV": 0.61, "r²SCAN_gap_with_the_coupling_eV": 0.42, "valence_top_at": "K", "conduction_bottom_at": "K", "valence_spin_splitting_meV": 440, "conduction_spin_splitting_meV": 3}, "structure": {"cell": {"a": 3.236, "c": 25.546}, "sites": [["W", "1a", 0, 0, 0], ["Mo", "1b", 0, 0, 0.5], ["Mo", "2h", "1/3", "2/3", 0.2501], ["Se", "2h", "1/3", "2/3", 0.0661], ["Se", "2h", "1/3", "2/3", 0.4342], ["S", "2g", 0, 0, 0.19], ["S", "2g", 0, 0, 0.3103]], "relaxed_in": "r²SCAN+rVV10", "starting_structure": "a calculated one from the Alexandria database"}, "ground_state": {"method": "r²SCAN+rVV10", "program": "dft", "energy_above_hull_meV_per_atom": 29, "magnetic_order": "none"}, "notes_on_the_results": {"notes": ["Without the coupling, the valence edge at Γ has three levels within 289 meV. With it, the second pair of levels there lies 260 meV lower than the first, and the third 326 meV lower. The closest fit to one threefold level has a split-off energy of 110 meV, with the reverse of the coupling's sign in p orbitals. That doesn't count as a value, since unrelated levels can fit an energy so far under their spread by chance.", "Without the coupling, the conduction edge isn't a threefold level that lies clear of the other bands, so it gets no split-off energy.", "Spins at the valence edge: the next level's spin isn't opposed to the edge's. The edge and the nearest level with an opposed spin lie 442 meV apart, with their spins along [0 0 1]. The edge is a valley away from the k-points at which time reversal makes them meet, so it has no linear coefficient.", "Spins at the conduction edge: the next level's spin isn't opposed to the edge's. The edge and the nearest level with an opposed spin lie 2.8 meV apart. The edge is a valley away from the k-points at which time reversal makes them meet, so it has no linear coefficient.", "The remaining notes are on the crystal's structure and ground state.", "The crystal's relaxation began in space group P3m1 with 12 atoms in the primitive cell, and ended within 0.03 Å of the higher symmetry of space group P-6m2.", "Another structure of this formula, one from the Materials Project in space group P3m1, lies 15 meV per atom below the crystal.", "At its size, the gap in r²SCAN+rVV10 is typically 20 to 40% too narrow, by our tests, and can be under half the real one."]}, "run_times": {"this_property": ["r²SCAN single point, 2 runs (12 atoms): 7 s (49 k-points) and 22 s (288 k-points) on 4 vCPUs (AMD EPYC).", "r²SCAN single point with band energies (12 atoms, 200 k-points, bands at 91 k-points): 13 s on 16 vCPUs (AMD EPYC).", "r²SCAN single point with band energies (12 atoms, 200 k-points, bands at 13 k-points): 31 s on 4 vCPUs (AMD EPYC).", "r²SCAN+SOC single point with band energies (12 atoms, 162 k-points, with a search for the band edges over many further k-points): 31 s on 16 vCPUs (AMD EPYC).", "Together these used 16 vCPU-minutes."]}}